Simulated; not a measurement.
{"formula": "PtSi3As2", "space_group": "P1", "property": "point defect", "of": {"defect": "N on As's site", "site": ["As", "1a", 0.9402, 0.5613, 0.5942]}, "method": {"name": "HSE06 supercell at one k-point, with the atoms held where r²SCAN left them after a search in PBEsol, and corrected for its size", "program": "VASP 6.6.1, with our DFT code for the band gap and the permittivities, and pydefect 0.10.1 for the correction"}, "notes": ["VASP then ran HSE06 on one of the defect's structures and on the perfect cell, with the atoms held. Those are the states that were stable in r²SCAN or might become so, and the hybrid hasn't tested any other charge. The valence-band top is the perfect cell's highest level, moved by r²SCAN's step from its k-point to the true top, and the gap of 0.8 eV is HSE06's by our DFT code. These values leave out spin–orbit coupling, which hardly changes the ground state's gap.", "An electron that might trap itself beside it wasn't sought. Only the nearest neighbours are listed, so longer bonds may be left out."], "structure": {"cell": {"a": 4.981, "b": 5.672, "c": 8.334, "alpha": 91.86, "beta": 93.25, "gamma": 108.06}, "sites": [["Pt", "1a", 0, 0, 0], ["Pt", "1a", 0.1417, 0.277, 0.428], ["Si", "1a", 0.1945, 0.7468, 0.8361], ["Si", "1a", 0.3239, 0.0518, 0.2341], ["Si", "1a", 0.4845, 0.312, 0.6563], ["Si", "1a", 0.7251, 0.6182, 0.102], ["Si", "1a", 0.8125, 0.2491, 0.1872], ["Si", "1a", 0.8188, 0.9044, 0.5021], ["As", "1a", 0.3373, 0.4081, 0.9124], ["As", "1a", 0.4394, 0.6853, 0.3144], ["As", "1a", 0.6402, 0.9866, 0.7515], ["As", "1a", 0.9402, 0.5613, 0.5942]], "relaxed_in": "r²SCAN", "starting_structure": "a calculated one from the Alexandria database"}, "values": {"host_band_gap_eV": 0.76, "stable_charges": [0], "transition_levels": []}, "ground_state": {"method": "r²SCAN", "program": "our DFT code", "energy_above_hull_meV_per_atom": 0, "magnetic_order": "none"}, "notes_on_the_results": {"notes": ["Charges from +2 to −2 were calculated, in a supercell of 48 atoms whose images lie 10.0 Å apart. There, at one mean-value k-point, away from Γ, VASP relaxed 19 defect structures with PBEsol, and then, with r²SCAN, the best at each charge that the defect held. A relaxation stops, often at its first step in the second functional, once it is predicted to gain under 4 meV more in the first or 8 meV in the second, and that gain is counted. One that runs out of steps may have up to 50 meV left. The size correction (after Kumagai and Oba) uses a static permittivity of 19 to 22 by axis. Of three sites it is on the one that is lowest at a charge of 0, by 0.29 and 0.94 eV in PBEsol. Its other charges were started only there, and on another site its levels may differ. Of the four sites that As has, only three were calculated.", "The defect is neutral at every Fermi level, with no level found in the gap. No positive state was found to be stable in the gap. No negative state was found to be stable in the gap.", "Counting from the valence-band top, the study from r²SCAN's energies, in the same gap, has no level in the gap.", "At a charge of 0, it has 3 Si at 1.82 Å, where As had 3 Si at 2.36 Å and 1 Pt at 2.56 Å (of which 1 Pt is now 3.24 Å away), and lies 0.6 Å off the site.", "The remaining notes are on the crystal's structure and ground state.", "At its size, the gap in r²SCAN is typically 20 to 40% too narrow, by our tests, and can be under half the real one."], "on_the_method": {"known_error": "This sort of defect wasn't checked systematically, but donors' levels deeper than 0.1 eV were 0.3 eV from measured ones on average, and anion vacancies' 0.5 eV."}}, "run_times": {"this_property": ["Our DFT code, r²SCAN single point (12 atoms, 48 k-points): 9 s on 4 vCPUs (AMD EPYC).", "Our DFT code, HSE06 single point with band energies (12 atoms, 80 k-points, bands at 9 k-points): 7.0 min on 16 vCPUs (Intel Xeon).", "Our DFT code, r²SCAN single point with band energies (12 atoms, 90 k-points, bands at 4 k-points): 41 s on 4 vCPUs (Intel Xeon).", "Our DFT code, r²SCAN DFPT Γ-point phonons, permittivity and Born charges with their ground state (12 atoms, 120 k-points, further k-points of its own for the field's response): 4.0 min on 16 vCPUs (AMD EPYC).", "pydefect, finite-size charge corrections, 15 runs: 2 to 3 s each on 4 vCPUs (AMD EPYC), summing to 33 s.", "Its runs, timed or not, include those on the perfect crystal, and the semilocal search for the defect's structures."]}}